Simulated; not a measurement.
{"formula": "Y5ZrRu6", "space_group": "Immm", "property": "orbital make-up of the electronic states", "method": {"name": "r²SCAN, with Löwdin's projections of the states", "program": "our DFT code", "known_error": "In our tests on 61 crystals, our DFT code and VASP agreed within 0.05 eV on a centre and 1 point on a share nine times in ten, but another choice of orbitals often changes a share by 10 to 60% of itself, and typically moves a centre by 0.1 eV, or by 0.3 for an early metal's d and 0.7 for a metal's p."}, "notes": ["Our DFT code projects the states on free atoms' orbitals, made orthogonal by Löwdin's method, and our own script averages over energy, so counts and shares are approximate.", "A shell's centre is the mean energy of the middle 80% of its filled states, over all its element's atoms, and its marks are the means around their 10% and 90% points. Its count includes its share of the bonds, so a formally empty shell has one too.", "Energies are from the Fermi level, and states are counted down to −12 eV, or −17 for Y 4d and Zr 4d. A shell may have gaps between its marks, so its centre is a mean and needn't be a level. Weight in a distant band can pull a mark far out, and the centre too.", "Densities of states are of both spins, and are converged to about 5%, except beside narrow peaks and in dips. Those at the Fermi level are averaged over about 0.1 eV, so beside a steep edge they take in its tail.", "The rest of the states lies in shells that aren't named, such as most elements' outer s, or in no orbital, as between the atoms. Most metals' empty p shells aren't projected on, so their neighbours' counts and shares take in part of that weight.", "The d shell of Y is wide enough to take in part of the neighbours' states, so its weight in the filled states and at the Fermi level can be too high."], "values": {"filled_shells": {"Y 4d": {"electrons_per_atom": 2.1, "centre_eV": -1.88, "lower_mark_eV": -3.1, "upper_mark_eV": -0.5}, "Zr 4d": {"electrons_per_atom": 2.8, "centre_eV": -2.12, "lower_mark_eV": -3.2, "upper_mark_eV": -0.6}, "Ru 4d": {"electrons_per_atom": 7.5, "centre_eV": -1.57, "lower_mark_eV": -2.8, "upper_mark_eV": -0.5}}, "states_at_the_fermi_level_per_eV_per_atom": 0.53, "mean_states_per_eV_per_atom_in_ranges_from_the_fermi_level": {"−1.5 to 0 eV": 1.55, "−0.3 to 0 eV": 0.69, "0 to 0.3 eV": 0.5, "0 to 1.5 eV": 0.36}, "shares_at_the_fermi_level_percent": {"Ru 4d": 43, "Y 4d": 28, "Zr 4d": 6, "the rest": 23}, "states_at_the_fermi_level_per_eV_per_atom_of_its_element": {"Y 4d": 0.35, "Zr 4d": 0.4, "Ru 4d": 0.45}}, "structure": {"cell": {"a": 4.764, "b": 6.743, "c": 14.267}, "sites": [["Y", "2a", 0, 0, 0], ["Y", "4i", 0, 0, 0.333], ["Y", "4j", 0.5, 0, 0.1658], ["Zr", "2d", 0.5, 0, 0.5], ["Ru", "4h", 0, 0.2367, 0.5], ["Ru", "8l", 0, 0.2573, 0.1612]], "relaxed_in": "r²SCAN", "starting_structure": "a calculated one from the Alexandria database"}, "ground_state": {"method": "r²SCAN", "program": "our DFT code", "energy_above_hull_meV_per_atom": 30, "magnetic_order": "none"}, "notes_on_the_results": {"notes": ["Within 1.5 eV of the Fermi level the density of states, per eV and atom and averaged over about 0.1 eV, is highest (2.33) at −0.90 eV. Within 1.5 eV of the Fermi level it is lowest (0.19) at +0.95 eV."]}, "run_times": {"this_property": ["Our DFT code, r²SCAN single point with density of states (12 atoms, 8×8×8 k-mesh, 15×15×15 k-mesh for the density of states): 62 s on 16 vCPUs (AMD EPYC)."]}}